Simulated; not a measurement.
{"formula": "CaGeVO5", "space_group": "C2/c", "property": "phonon spectrum", "method": {"name": "harmonic phonons by finite displacements in r²SCAN+U", "program": "Our DFT code for the forces and phonopy 4.13 for the dynamical matrices, with our own scripts for the force constants, their interpolation and the sums", "known_error": "In our tests of r²SCAN, 11 of 136 crystals with a measured structure had an imaginary mode, and in 7 crystals whose lowest mode was at 20i to 73i cm⁻¹, VASP's lay within 9 cm⁻¹ of it. Those tests had phonopy's usual interpolation, and not this one, which hasn't been tested against measurement. It's least sure for the softest sound waves, which it can make too stiff or too soft, above all in layers, chains or molecules."}, "notes": ["The force constants are from frozen waves at 6 distinct wavevectors, on a superlattice that is at least 11 Å across.", "The LO–TO splitting is from Born charges and ε∞ found by perturbation theory in our DFT code with PBEsol+U, on the crystal as relaxed in PBEsol+U, with a U of 2.4 eV on V, so the longitudinal modes and the highest frequency are less sure than the rest.", "The zone's boundary is listed only where a wave doubles the cell.", "A negative frequency is an imaginary one.", "Wavevectors q are in the reciprocal axes of the conventional cell. After ≡ comes the shortest equivalent one.", "The remaining notes are on the crystal's structure and ground state.", "r²SCAN+U can choose the wrong magnetic order, or give one to a crystal that really has none.", "A U can give moments to a compound with one d electron that really has none, as it does the metal SrVO₃, and VO₂, whose ions really pair."], "caution": "Some of these results are doubtful; see the notes after them.", "structure": {"cell": {"a": 6.646, "b": 8.853, "c": 7.005, "beta": 113.39}, "sites": [["Ca", "4e", 0, 0.3284, 0.25], ["Ge", "4e", 0, 0.6831, 0.25], ["V", "4a", 0, 0, 0], ["O", "4e", 0, 0.0596, 0.25], ["O", "8f", 0.1081, 0.2069, 0.6053], ["O", "8f", 0.1898, 0.4426, 0.9208]], "relaxed_in": "r²SCAN+U (U = 1 eV on V)", "starting_structure": "a calculated one from the Alexandria database"}, "values": {"has_imaginary_modes": true, "most_imaginary_frequency_cm-1": -244, "most_imaginary_at": "Γ", "highest_frequency_cm-1": 885, "optical_frequencies_at_gamma_cm-1": [-244, 68, 123, 127, 139, 162, 173, 177, 206, 211, 222, 229, 244, 246, 258, 271, 294, 305, 314, 319, 327, 336, 339, 339, 367, 391, 399, 420, 422, 436, 437, 448, 455, 473, 488, 558, 665, 702, 725, 733, 750, 752, 819, 835, 879], "frequencies_at_zone_boundary_cm-1": {"q = (1, 0, 0) ≡ (0, 1, 0)": [-240, 77, 92, 105, 143, 150, 160, 161, 165, 169, 197, 207, 228, 233, 248, 256, 257, 260, 267, 268, 276, 281, 294, 323, 334, 340, 350, 373, 381, 387, 413, 435, 436, 450, 468, 474, 485, 500, 571, 653, 720, 743, 746, 758, 799, 821, 855, 868], "q = (1/2, 1/2, 0)": [-238, 73, 91, 117, 126, 140, 140, 160, 168, 186, 187, 193, 203, 213, 221, 245, 248, 261, 265, 269, 291, 298, 316, 326, 334, 342, 344, 376, 387, 408, 412, 424, 443, 456, 466, 474, 487, 497, 580, 692, 711, 737, 744, 747, 801, 830, 835, 883], "q = (1/2, 1/2, 1/2)": [72, 102, 113, 120, 132, 137, 153, 183, 186, 190, 190, 195, 212, 218, 237, 239, 258, 269, 271, 288, 296, 305, 329, 337, 343, 348, 362, 364, 381, 401, 416, 422, 425, 436, 443, 463, 505, 533, 618, 654, 718, 732, 748, 758, 805, 814, 855, 880], "q = (0, 0, 1/2)": [74, 74, 84, 84, 137, 137, 151, 151, 192, 192, 207, 207, 223, 223, 230, 230, 257, 257, 276, 276, 327, 327, 329, 329, 338, 338, 384, 384, 397, 397, 411, 411, 440, 440, 461, 461, 500, 500, 667, 667, 714, 714, 744, 744, 823, 823, 872, 872], "q = (1, 0, 1/2) ≡ (0, 1, 1/2)": [112, 112, 131, 131, 139, 139, 172, 172, 178, 178, 201, 201, 220, 220, 256, 256, 272, 272, 279, 279, 279, 279, 317, 317, 347, 347, 358, 358, 401, 401, 408, 408, 436, 436, 467, 467, 501, 501, 620, 620, 733, 733, 750, 750, 809, 809, 866, 866]}, "dispersion_cm-1": {"(ζ, 0, 0)": {"ζ = 0": [-244, 0, 0, 0, 68, 126, 127, 139, 161, 173, 177, 211, 220, 225, 229, 244, 246, 258, 271, 295, 314, 314, 319, 327, 339, 339, 360, 391, 399, 408, 420, 422, 437, 447, 448, 455, 488, 525, 558, 665, 725, 733, 737, 752, 819, 834, 835, 879], "ζ = 1/2*": [-235, 87, 98, 110, 117, 127, 163, 165, 168, 169, 187, 193, 206, 219, 228, 233, 239, 255, 269, 277, 301, 308, 310, 324, 327, 350, 356, 370, 390, 400, 409, 431, 435, 453, 454, 468, 484, 530, 568, 689, 717, 739, 742, 749, 802, 821, 843, 880], "ζ = 1": [-240, 77, 92, 105, 143, 150, 160, 161, 165, 169, 197, 207, 228, 233, 248, 256, 257, 260, 267, 268, 276, 281, 294, 323, 334, 340, 350, 373, 381, 387, 413, 435, 436, 450, 468, 474, 485, 500, 571, 653, 720, 743, 746, 758, 799, 821, 855, 868]}, "(0, ζ, 0)": {"ζ = 0": [-244, 0, 0, 0, 68, 123, 127, 139, 162, 173, 177, 206, 211, 222, 232, 244, 246, 258, 294, 305, 311, 314, 319, 327, 336, 339, 367, 370, 399, 420, 420, 431, 436, 437, 448, 473, 488, 498, 576, 665, 702, 733, 750, 752, 808, 830, 835, 879], "ζ = 1/2*": [-239, 35, 71, 106, 108, 146, 147, 157, 161, 186, 189, 195, 204, 219, 229, 238, 245, 245, 281, 297, 300, 310, 311, 328, 338, 347, 349, 365, 398, 406, 423, 425, 430, 446, 470, 474, 478, 497, 575, 658, 713, 736, 749, 754, 804, 825, 846, 874], "ζ = 1": [-240, 77, 92, 105, 143, 150, 160, 161, 165, 169, 197, 207, 228, 233, 248, 256, 257, 260, 267, 268, 276, 281, 294, 323, 334, 340, 350, 373, 381, 387, 413, 435, 436, 450, 468, 474, 485, 500, 571, 653, 720, 743, 746, 758, 799, 821, 855, 868]}, "(0, 0, ζ)": {"ζ = 0": [0, 0, 0, 68, 100, 127, 139, 150, 161, 177, 206, 211, 214, 223, 229, 244, 246, 258, 271, 295, 313, 314, 321, 327, 339, 339, 364, 391, 399, 412, 420, 422, 437, 448, 455, 464, 488, 558, 659, 665, 705, 725, 733, 752, 819, 827, 835, 879], "ζ = 1/4*": [32, 54, 82, 86, 114, 137, 138, 156, 176, 188, 204, 209, 220, 225, 228, 239, 240, 261, 271, 289, 315, 316, 327, 335, 342, 342, 355, 387, 392, 409, 415, 430, 431, 445, 459, 464, 494, 531, 664, 666, 708, 721, 737, 750, 821, 824, 849, 881], "ζ = 1/2": [74, 74, 84, 84, 137, 137, 151, 151, 192, 192, 207, 207, 223, 223, 230, 230, 257, 257, 276, 276, 327, 327, 329, 329, 338, 338, 384, 384, 397, 397, 411, 411, 440, 440, 461, 461, 500, 500, 667, 667, 714, 714, 744, 744, 823, 823, 872, 872]}}, "density_of_states": {"bin_width_cm-1": 50, "percent_of_modes": [0, 4, 8, 11, 11, 9, 10, 7, 10, 6, 3, 1, 1, 2, 7, 1, 5, 3], "percent_imaginary": 0.9}, "mean_frequency_cm-1": null, "zero_point_energy_meV_per_atom": null, "vibrational_entropy_J_per_K_mol_atoms": null, "isochoric_heat_capacity_J_per_K_mol_atoms": null}, "ground_state": {"method": "r²SCAN+U", "program": "our DFT code", "energy_above_hull_meV_per_atom": 13, "magnetic_order": "antiferromagnetic"}, "notes_on_the_results": {"notes": ["For the interpolation, each force constant, apart from the dipoles' part, which is summed by Ewald's method, is shared among its pair's periodic images, with weights that fall as the seventh power of their distance, and the shares are then adjusted to meet Born and Huang's conditions of rotational invariance and zero stress. That leaves the modes at the superlattice's own wavevectors as they were calculated.", "There are imaginary modes at 3 of the 6 wavevectors that were calculated. The lowest calculated mode is 244i cm⁻¹ at Γ. It has 71% of its kinetic energy on V and 25% on O, and moves the atoms mostly along c. V moves furthest. So the crystal would distort at 0 K, unless zero-point motion prevents it. Heat can make such a structure stable, which harmonic phonons can't show.", "The optical frequencies at Γ are without the shift of the longitudinal modes, which takes none above the highest.", "The sums over the modes don't count as values, since they need every mode to be real. With every imaginary mode, which is 0.9% of all, taken as a real one of the same size, the sums over the zone give a mean frequency of 383 cm⁻¹, a zero-point energy of 71.2 meV per atom, and at 298 K an entropy of 18.1 and a heat capacity of 18.5 J/(K·mol of atoms). The lowest gap in the spectrum runs from 762 to 799 cm⁻¹.", "The forces are those of its calculated antiferromagnetic order at 0 K.", "The dispersion's lines are in the reciprocal axes of the conventional cell, and run from Γ up to the wave that doubles the primitive cell. A point with * is interpolated, which is least sure for the lowest branches, and can make a real mode imaginary, or an imaginary one real. At ζ = 0 the longitudinal modes have their shift for that direction."]}, "run_times": {"this_property": ["Our DFT code, r²SCAN+U single point, 122 runs (spin-polarised): from 50 s (32 atoms, 168 k-points) to 6.0 min (64 atoms, 84 k-points) on 16 vCPUs (AMD EPYC), summing to 6.5 h.", "Our DFT code, PBEsol+U single point, 2 runs (32 atoms, 24 k-points, spin-polarised): 19 to 23 s each on 4 vCPUs (AMD EPYC).", "Our DFT code, PBEsol+U single point, 2 runs (32 atoms, spin-polarised): 18 s (128 k-points) and 27 s (120 k-points) on 16 vCPUs (AMD EPYC).", "Our DFT code, PBEsol+U search for the lowest filling of the orbitals (32 atoms, 8 k-points, spin-polarised, light settings): 3.1 min on 4 vCPUs (AMD EPYC).", "Our DFT code, PBEsol+U relaxation (32 atoms, 48 k-points, spin-polarised, 6 steps): 19 s on 16 vCPUs (AMD EPYC).", "Our DFT code, PBEsol+U single point with band energies, 2 runs (32 atoms, 120 k-points, spin-polarised): 32 s (bands at 32 k-points) and 68 s (bands at 136 k-points) on 16 vCPUs (AMD EPYC).", "Our DFT code, PBEsol+U DFPT permittivity and Born charges with their ground state (32 atoms, 60 k-points, further k-points of its own for the field's response, spin-polarised): 2.9 min on 16 vCPUs (AMD EPYC).", "phonopy, phonon spectrum and thermal properties from given force constants (16 atoms): 11 s on 4 vCPUs (Intel Xeon).", "phonopy, phonon spectrum and thermal properties from given force constants (16 atoms): 44 s on 1 vCPU (Intel Xeon).", "phonopy, phonon density of states from given force constants (16 atoms): 14 s on 1 vCPU (Intel Xeon).", "phonopy, phonon dispersion from given force constants (16 atoms): 1 s on 1 vCPU (Intel Xeon).", "Together these used 106 vCPU-hours."]}}